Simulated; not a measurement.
{"formula": "Tl2HgCl2", "space_group": "Cmcm", "property": "electric field gradients and quadrupole couplings", "method": {"name": "r²SCAN+rVV10", "program": "dft", "known_error": "These runs use's own PAW data, which differ from the ground state's."}, "notes": ["The gradients are for atoms at rest. Vzz is the tensor's principal value of largest size. A coupling is the size of eQVzz/h, for the isotope's tabulated quadrupole moment Q (Stone, IAEA, INDC(NDS)-0833, 2021). A site's number counts its element's sites in the structure's order.", "Spin–orbit coupling is left out, which can move the gradients at and beside Tl and Hg. In our tests it moved some heavy elements' by next to nothing, and Bi's in Bi₂Se₃ by over half.", "We haven't compared a gradient at Tl1, Tl2 and Hg with measurement, so the known error doesn't cover it.", "The remaining notes are on the crystal's structure and ground state.", "Without spin–orbit coupling, the gap in r²SCAN+rVV10 of a halide of Tl or Pb is typically about 10% too narrow.", "With spin–orbit coupling a gap in r²SCAN+rVV10 is usually too narrow, so it needn't be nearer the real one than the gap without."], "caution": "Some of these results are doubtful; see the notes after them.", "values": {"sites": {"Tl1": {"Vzz_1e21_V_per_m2": -2.54, "asymmetry": 0.63}, "Tl2": {"Vzz_1e21_V_per_m2": -1.51, "asymmetry": 0.32}, "Hg": {"Vzz_1e21_V_per_m2": -7.19, "asymmetry": 0.9, "Vzz_axis": "along c", "isotope": "201Hg", "quadrupole_coupling_size_MHz": 67.3, "highest_NQR_line_MHz": 37.9}, "Cl1": {"Vzz_1e21_V_per_m2": 1.52, "asymmetry": 0.45, "isotope": "35Cl", "quadrupole_coupling_size_MHz": 3.01, "highest_NQR_line_MHz": 1.55}, "Cl2": {"Vzz_1e21_V_per_m2": 1.13, "asymmetry": 0.13, "isotope": "35Cl", "quadrupole_coupling_size_MHz": 2.23, "highest_NQR_line_MHz": 1.12}}}, "structure": {"cell": {"a": 5.209, "b": 19.973, "c": 5.458}, "sites": [["Tl", "4c", 0, 0.0752, 0.25], ["Tl", "4c", 0, 0.2693, 0.25], ["Hg", "4c", 0, 0.4601, 0.25], ["Cl", "4c", 0, 0.6562, 0.25], ["Cl", "4c", 0, 0.852, 0.25]], "relaxed_in": "r²SCAN+rVV10", "starting_structure": "a calculated one from the Alexandria database"}, "ground_state": {"method": "r²SCAN+rVV10", "program": "dft", "energy_above_hull_meV_per_atom": 62, "magnetic_order": "none"}, "notes_on_the_results": {"notes": ["Where the asymmetry is near 1, Vzz's sign and axis say little.", "The remaining notes are on the crystal's structure and ground state.", "The crystal's relaxation began in space group P2_1/m with 10 atoms in the primitive cell, and ended within 0.03 Å of the higher symmetry of space group Cmcm.", "The crystal's strongest bonds, judged by their lengths, formed layers before its relaxation, and now form a three-dimensional network."]}, "run_times": {"this_property": ["r²SCAN+rVV10 single point with electric field gradients (10 atoms, 140 k-points): 29 s on 4 vCPUs (Intel Xeon)."]}}